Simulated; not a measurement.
{"formula": "Mn3ZnC", "space_group": "Pm-3m", "property": "shifts of the vibrations at Γ with pressure", "method": {"name": "harmonic modes at Γ, from force constants by displacements in r²SCAN, in cells with 2% less and more volume, with the shape and atoms relaxed, in the same magnetic order", "program": "The DFT code, with our own scripts for the modes and their slopes", "known_error": "In our only test on a metal, Sb, the slope was nearly twice the measured one, while in 14 insulators without moments, half of 62 measured slopes, all under 10 cm⁻¹ per GPa, were met within 0.4."}, "notes": ["A Grüneisen parameter is −d ln ν/d ln V, and a slope is that times the frequency over the bulk modulus, both at zero pressure and 0 K.", "In our tests, two codes' Grüneisen parameters differed by up to 0.15 for lines above 170 cm⁻¹, and mostly by up to 0.4 for those from 90 to 150, and none under 90 was compared. For a line near 90 cm⁻¹ that pressure softens fast, they were −5.9 and −4.4.", "In our tests on 20 non-magnetic metals in r²SCAN, 1.5 times the k-points along each axis changed the highest line's Grüneisen parameter by 3% or less in 18, and by 10 and 14% in the other two.", "The k-points can move a metal's low modes far: in our tests a denser mesh raised one by half in one metal, and made a large imaginary one real in another.", "The remaining notes are on the crystal's structure and ground state.", "A non-collinear magnetic order, of which none was calculated, may be lower.", "r²SCAN can give a metal moments that are too large, or that the real one lacks, and can choose the wrong order.", "r²SCAN's large moments on Mn made several metals' volumes over 5% too large in our tests."], "caution": "Some of these results are doubtful; see the notes after them.", "values": {"highest_mode_slope_cm-1_per_GPa": 6.6, "highest_mode_gruneisen_parameter": 1.19, "least_gruneisen_parameter_of_modes_from_50_cm-1": 0.17, "modes": [{"frequency_cm-1": 154, "symmetry": "T1u", "allowed_in": "infrared", "gruneisen_parameter": 2.1, "slope_cm-1_per_GPa": 2.6, "kinetic_energy_and_motion": "Zn 73%, Mn 26%"}, {"frequency_cm-1": 191, "symmetry": "T2u", "allowed_in": "neither Raman nor infrared", "gruneisen_parameter": 1.51, "slope_cm-1_per_GPa": 2.4, "kinetic_energy_and_motion": "Mn 100%"}, {"frequency_cm-1": 239, "symmetry": "T1u", "allowed_in": "infrared", "gruneisen_parameter": 0.17, "slope_cm-1_per_GPa": 0.3, "kinetic_energy_and_motion": "Mn 89%"}, {"frequency_cm-1": 661, "symmetry": "T1u", "allowed_in": "infrared", "gruneisen_parameter": 1.19, "slope_cm-1_per_GPa": 6.6, "kinetic_energy_and_motion": "C 83%, Mn 17%; stretches Mn–C"}], "bulk_modulus_GPa": 119}, "structure": {"cell": {"a": 3.97}, "sites": [["Mn", "3c", 0, 0.5, 0.5], ["Zn", "1a", 0, 0, 0], ["C", "1b", 0.5, 0.5, 0.5]], "relaxed_in": "r²SCAN", "starting_structure": "a calculated one from the Materials Project"}, "ground_state": {"method": "r²SCAN", "program": "dft", "energy_above_hull_meV_per_atom": 0, "magnetic_order": "ferromagnetic", "kind_of_order_is_decided_in_this_method": false}, "notes_on_the_results": {"notes": ["If it's really a metal, free electrons largely hide the infrared lines.", "A separate calculation of its harmonic spectrum, by frozen waves, found no imaginary mode at its own wavevectors.", "The remaining notes are on the crystal's structure and ground state.", "The magnetic order is undecided, since the lowest states are too close to rank with confidence."]}, "run_times": {"this_property": ["r²SCAN relaxation in a fixed cell, 3 runs (5 atoms, 1,372 k-points, spin-polarised, 1 step): 10 to 11 s each on 4 vCPUs (AMD EPYC), summing to 31 s.", "r²SCAN finite-difference Γ-point phonons with their ground state, 3 runs (5 atoms, 1,372 k-points, spin-polarised): 45 to 58 s each on 16 vCPUs (AMD EPYC), summing to 2.6 min.", "Together these used 44 vCPU-minutes."]}}